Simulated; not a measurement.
{"formula": "Cu2HgSnTe4", "space_group": "I-42m", "property": "phonon-limited electrical resistivity", "method": {"name": "An attempt at harmonic phonons and their coupling to the electrons by linear response in r²SCAN, without spin–orbit coupling, and then at the Boltzmann equation, whose result our own script scales to the converged plasma energy", "program": "dft", "known_error": "In our tests, several metals that have been made had an imaginary phonon in PBEsol, and of the 48 that didn't, three had one in r²SCAN."}, "notes": ["Spin–orbit coupling is left out, which may matter with Hg.", "The second relaxation and the linear response have no dispersion forces.", "The remaining notes are on the crystal's structure and ground state.", "r²SCAN+rVV10 puts Cu's and Ag's filled d levels too high, so such a compound's gap is typically 0.6 to 1.1 eV too narrow, and can close."], "caution": "Some of these results are doubtful; see the notes after them.", "structure": {"cell": {"a": 6.22, "c": 12.295}, "sites": [["Cu", "4d", 0, 0.5, 0.25], ["Hg", "2a", 0, 0, 0], ["Sn", "2b", 0, 0, 0.5], ["Te", "8i", 0.2476, 0.2476, 0.3574]], "relaxed_in": "r²SCAN+rVV10", "starting_structure": "a calculated one from the Materials Project"}, "values": {"resistivity_300K_microohm_cm": null}, "ground_state": {"method": "r²SCAN+rVV10", "program": "dft", "energy_above_hull_meV_per_atom": 2, "magnetic_order": "none"}, "notes_on_the_results": {"notes": ["No value is given. It is a semimetal or a poor metal, with a plasma energy of 0.4 eV in r²SCAN, whose few carriers depend too much on the functional and the mesh. There were 2 runs, in which the phonons' mesh, the k-points and the Fermi surface's mesh stood for supercells of the following widths. At 12, 37 and 99 Å, some phonons came out imaginary between the calculated wavevectors. At 18, 35 and 106 Å, the plasma energy was too low, and λ was 0.016.", "The run's numbers follow all the same. They may be far off.", "The DFT code relaxed the crystal again in r²SCAN, where its volume is 1.9% larger. Linear response gave its harmonic phonons and their coupling to the electrons, on a mesh that stands for a supercell 18 Å wide. The electrons' smearing of 0.4 eV, with which the phonons were calculated, can hide a weak charge-density wave. For the sums over the Fermi surface, the phonons and their coupling were interpolated onto a much denser mesh.", "By the Boltzmann equation, phonons give a perfect crystal 128 μΩ cm at 300 K, as the inverse of its mean conductivity. It is 120 in the plane of a and b, and 149 along c.", "Carriers, in r²SCAN: a plasma energy of 0.38 eV, 0.03 states per eV per atom at the Fermi level, and a root mean square speed of 0.24 × 10⁶ m/s. The plasma energy is a root mean square over directions. It is 0.387 in the plane of a and b, and 0.357 along c.", "Scattering: λ = 0.02, and λ_tr = 0.03 with each collision counted by how much it turns the current. Half of λ_tr comes from phonons under 12.4 meV. The lifetime, by Drude's formula, is 268 fs.", "In μΩ cm, the resistivity is 1207 λ_tr over the square of the plasma energy in eV, times 0.98 for how fully 300 K excites the phonons, and times 0.61 for the rest: the current favours the states that scatter least, and the bands change within kT of the Fermi level. With only the temperature and the phonons' excitation changed, as in Ziman's formula, it rises by 0.346% per K at 300 K, and falls to 26 μΩ cm at 77 K, where that formula errs high. Half of the resistivity at 77 K comes from phonons under 7.0 meV.", "The mean free path, weighted by the current, is 96.4 nm. A square wire 8 nm wide along c, the best of three directions at right angles, would have 774 μΩ cm, if its walls scatter every electron diffusely. That isn't converged, so it isn't among the values.", "By Drude's formula, the resistivity is scaled from the plasma energy on the Fermi surface's mesh to the converged one. The mean free path isn't scaled, and its change with the mesh isn't given. With an eighth of the points on the mesh for the Fermi surface, the resistivity comes out 10% higher, and changes by up to 12% along single directions, and the wire's differs by 36%. That is usually mostly the coarser mesh's own error, and no error bar. The density of states on the mesh for the Fermi surface is 6% above the converged one, so λ is probably about as much too high. The figure that is given for the states at the Fermi level is the converged one, and not the mesh's. These numbers are from the run at 18, 35 and 106 Å. At q = (0.5, 0, 0.5) in the reciprocal axes of the cell that is given, where a distortion would double the primitive cell, the phonons are merely interpolated, so an instability there could be missed."]}, "run_times": {"this_property": ["r²SCAN single point, 2 runs (8 atoms): 9 s (36 k-points) and 31 s (392 k-points) on 4 vCPUs (AMD EPYC).", "r²SCAN relaxation (8 atoms, 144 k-points, 5 steps): 22 s on 4 vCPUs (AMD EPYC).", "r²SCAN DFPT electron–phonon coupling with its ground state, Boltzmann resistivity and Eliashberg equations, stopped early after an imaginary phonon (8 atoms, 243 k-points, 9-point q-mesh): 1.9 h on 60 vCPUs (Intel Xeon).", "r²SCAN DFPT electron–phonon coupling with its ground state, Boltzmann resistivity and Eliashberg equations (8 atoms, 128 k-points, 16-point q-mesh, 3,456-point fine k- and q-mesh): 3.4 h on 60 vCPUs (Intel Xeon).", "Together these used 317 vCPU-hours."]}}